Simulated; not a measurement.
{"formula": "C3H5N9O3", "space_group": "P2_1", "property": "effective masses", "method": {"name": "r²SCAN+rVV10 without spin–orbit coupling or phonons, as the bare bands' conductivity masses, averaged over each edge's carriers at 300 K", "program": "The DFT code and BoltzTraP2 26.3.1"}, "notes": ["A carrier's mass is the harmonic mean over directions.", "The distance to the next band is the least at one k-point, among the states within 0.1 eV of the edge.", "A density-of-states mass gives the effective density of states at 300 K, and can lie under the conductivity mass where a band isn't parabolic.", "Values are capped at 50 mₑ. A heavier mass is only rough, and the interpolation's noise can make it far too light.", "Coordinates of k are in the reciprocal axes of the conventional cell.", "The remaining notes are on the crystal's structure and ground state.", "In a crystal of molecules, the gap in r²SCAN+rVV10 was typically 35 to 45% narrower than by G₀W₀ in our tests."], "caution": "Some of these results are doubtful; see the notes after them.", "structure": {"cell": {"a": 6.232, "b": 4.868, "c": 12.835, "beta": 101.87}, "sites": [["C", "2a", 0.1464, 0, 0.2187], ["C", "2a", 0.2299, 0.2518, 0.4744], ["C", "2a", 0.3503, 0.0016, 0.176], ["H", "2a", 0.0128, 0.882, 0.9814], ["H", "2a", 0.0143, 0.1023, 0.1635], ["H", "2a", 0.0962, 0.791, 0.2324], ["H", "2a", 0.1473, 0.0948, 0.9295], ["H", "2a", 0.4267, 0.568, 0.1556], ["O", "2a", 0.0081, 0.0673, 0.9508], ["O", "2a", 0.2455, 0.4279, 0.6394], ["O", "2a", 0.4324, 0.0579, 0.6241], ["N", "2a", 0.0589, 0.3835, 0.3248], ["N", "2a", 0.0975, 0.4491, 0.4253], ["N", "2a", 0.1694, 0.1515, 0.3182], ["N", "2a", 0.2792, 0.0608, 0.4102], ["N", "2a", 0.309, 0.2449, 0.588], ["N", "2a", 0.3742, 0.364, 0.8883], ["N", "2a", 0.3718, 0.6299, 0.885], ["N", "2a", 0.453, 0.7813, 0.1492], ["N", "2a", 0.4577, 0.2214, 0.1544]], "relaxed_in": "r²SCAN+rVV10", "starting_structure": "a measured one from the Crystallography Open Database"}, "values": {"electron_mass_mₑ": 9.1, "electron_masses_by_direction_mₑ": {"along b": 3.1, "along a": "over 50", "normal to the ab plane": "over 50"}, "electron_density_of_states_mass_mₑ": 16, "effective_density_of_conduction_states_at_300_K_per_cm3": 1.6e+21, "conduction_bottom_at": "near k = (0, 0.43, 0)", "distance_to_the_next_conduction_band_eV": 0.0, "hole_mass_mₑ": 32, "hole_masses_by_direction_mₑ": {"along b": 28, "at 29° from the normal to the bc plane": 30, "at 6° from [10−1]": 41}, "hole_density_of_states_mass_mₑ": 25, "effective_density_of_valence_states_at_300_K_per_cm3": 3.2e+21, "valence_top_at": "near k = (0.12, 0.02, −0.2)", "distance_to_the_next_valence_band_eV": 0.0}, "ground_state": {"method": "r²SCAN+rVV10", "program": "dft", "energy_above_hull_meV_per_atom": 467, "magnetic_order": "none"}, "notes_on_the_results": {"notes": ["Electrons, whose edge lies at a point near k = (0, 0.43, 0): 3.13 mₑ along b, 91 along a and over 24000 normal to the ab plane, with a harmonic mean of 9.08. Their density-of-states mass, with all bands and valleys, is 16.2 mₑ. At the edge's own wavevector, the next band lies 0.04 eV higher. Among the states within 0.1 eV of the edge, that vertical distance falls to zero.", "HSE06 puts the valence top near k = (0, 0.43, 0), so the holes' masses may differ from these."], "on_the_method": {"known_error": "We have no test on crystals of molecules or on bands as narrow as its electrons' and holes', whose masses depend strongly on the functional, and whose real carriers often hop as small polarons."}}, "run_times": {"this_property": ["r²SCAN+rVV10 single point with band energies, 6 runs (40 atoms, 32 k-points): from 8 s (bands at 2 k-points) to 60 s (bands at 320 k-points) on 16 vCPUs (AMD EPYC), summing to 3.1 min.", "BoltzTraP2, band interpolation and Boltzmann transport (40 atoms, 12 bands, 481 irreducible k-points): 8 s on 4 vCPUs (AMD EPYC).", "Together these used 50 vCPU-minutes."]}}